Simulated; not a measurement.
{"formula": "GdCl3", "space_group": "Cmcm", "property": "magnetocrystalline anisotropy and orbital moments", "method": {"name": "r²SCAN with spin–orbit coupling, in the projected form, by second variation, and then self-consistently", "program": "dft", "known_error": "On insulators of Gd and Eu in our tests, the results that passed our checks missed the measured anisotropy by up to 0.4 meV for each such atom. r²SCAN has no unique form for spins that can tilt. On 60 random magnets with small cells, in the DFT code but with older PAW data and coarser k-meshes, the spin–orbit part in its multicollinear form, which we trust less, differed from the projected form's by a median of 21%, and had the other sign for 6."}, "notes": ["These values belong to the calculated collinear order, which may well not be the real one, and another order would have others.", "A half-filled f shell has next to no orbital moment, so its own anisotropy is small. In our tests on gadolinium and on compounds of it and of europium, the results that passed our checks missed the measured anisotropy by up to 0.4 meV for each such atom in insulators, in r²SCAN, and by up to 1.8 in metals, in PBEsol.", "The anisotropy is for 0 K, and includes the dipolar energy. We haven't tested the orbital moments against measurements.", "The remaining notes are on the crystal's structure and ground state.", "The gap of a halide in r²SCAN+rVV10 is typically 25 to 35% too narrow, by our tests.", "r²SCAN+rVV10 can choose the wrong magnetic order, or give one to a crystal that really has none."], "caution": "Some of these results are doubtful; see the notes after them.", "values": {"anisotropy_constant_MJ_per_m3": 0.31, "anisotropy_energy_meV_per_magnetic_atom": 0.19, "easy_axis": "c", "hard_axis": "a", "direction_is_clear_of_the_known_error": false, "spin_magnetisation_T": 0.85, "orbital_moments_μB": {"spins along c": {"Gd": 0.017}, "spins along b": {"Gd": 0.016}}}, "measured": ["Measured on GdCl3 (P63/m): saturation magnetisation 0.845 T (extrapolated to 0 K).", "Measured on GdCl3 (Y(OH)3 type, P63/m): saturation magnetisation 0.844 T."], "structure": {"cell": {"a": 3.865, "b": 11.682, "c": 8.512}, "sites": [["Gd", "4c", 0, 0.2434, 0.25], ["Cl", "4c", 0, 0.5829, 0.25], ["Cl", "8f", 0, 0.1465, 0.5655]], "relaxed_in": "r²SCAN+rVV10", "starting_structure": "a calculated one from the Open Quantum Materials Database"}, "ground_state": {"method": "r²SCAN+rVV10", "program": "dft", "energy_above_hull_meV_per_atom": 0, "magnetic_order": "ferromagnetic", "kind_of_order_is_decided_in_this_method": false}, "notes_on_the_results": {"notes": ["Spin–orbit coupling is added to the collinear state by second variation, and then self-consistently. In r²SCAN the spin moments within atomic spheres are Gd 6.96 μB. Without spin–orbit coupling, and on a rough k-mesh, the gap is about 3.3 eV. With the coupling, the narrowest in the self-consistent runs is 3.15 eV.", "The easiest direction comes out as c. Spins along b cost 0.188 meV per magnetic atom more, and along a, the hardest, 0.200. The barrier between the first two is K = 0.314 MJ/m³. K is less than semilocal functionals can miss by for half-filled f shells, so which direction is easier isn't settled.", "In meV per magnetic atom, the energy along b less that along c is made of +0.123 from spin–orbit coupling in second variation, −0.005 from making it self-consistent and +0.070 from the dipolar fields between the atoms (without a sample's shape). Half the change in each element's spin–orbit energy is Gd +0.108, Cl +0.017. That splits what two elements cause together equally between them, and would add up to the first part if second order were exact.", "Orbital moments are means over a site's atoms, projected on orthogonalised (Löwdin) atomic orbitals, in second variation, and positive where parallel to the atom's spin.", "The anisotropy field 2|K|/M would be 0.93 T and the hardness 0.74, but no field, magnetic hardness or energy product is given as a value, since K's sign isn't settled.", "The dipolar part is summed over the spin density of the run without spin–orbit coupling. It leaves out each atom's field on itself, taking an atom to be all the points that lie nearest to it. With touching spheres as the atoms, it would be +0.071 meV per magnetic atom, in place of +0.070.", "In its projected form, r²SCAN sees the spin density only along the direction that is being tested, so a tilt of the spins away from that direction has no exchange field.", "The finest k-mesh has 384 points, with a smearing of 0.05 eV. The directions are compared by their free energies at that smearing. The PAW data and the cutoff, of 429 eV, are the defaults of the DFT code.", "The remaining notes are on the crystal's structure and ground state.", "The magnetic order is undecided, since the lowest states are too close to rank with confidence."]}, "run_times": {"this_property": ["r²SCAN single point (8 atoms, 48 k-points, spin-polarised): 4 s on 8 vCPUs (Intel Xeon).", "NumPy and SciPy, dipolar sum over the spin density: 2 s on 8 vCPUs (Intel Xeon).", "r²SCAN single point with force-theorem magnetic anisotropy, continued from the converged state, 2 runs (8 atoms, 48 k-points, spin-polarised): 10 s and 27 s (384-point k-mesh for the non-self-consistent bands) on 8 vCPUs (Intel Xeon).", "r²SCAN+SOC single point, 3 runs (8 atoms, 384 k-points, non-collinear): 31 to 34 s each on 8 vCPUs (Intel Xeon), summing to 96 s.", "Together these used 19 vCPU-minutes."]}}